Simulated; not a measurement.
{"formula": "InSb2S4F", "space_group": "C2/m", "property": "surface energy and band edges", "of": {"face": "(0 0 1)", "terminations": ["SbS, with S at 0.99 Å beneath it as cut", "S, with In at 1.17 Å beneath it as cut"]}, "method": {"name": "r²SCAN+rVV10 on a slab, with HSE06 for the band edges that are marked so", "program": "dft", "known_error": "In our tests on ten faces, ionisation energies were on average 0.4 eV off in HSE06 and 0.8 in r²SCAN, and up to 1.1 and 1.7 too low (MgO), and seven faces' affinities 0.3 and 0.4 eV off on average, and up to 0.9 and 1.2; the surface energy is untested."}, "notes": ["Layers, chains or molecules can stay where the learned potential left them, with forces under the limit, so the outer atoms' moves are unsure.", "The cut breaks 2.7 In–S (2.55 Å) bonds per nm², besides 5.3 Sb–S (3.19 Å) contacts, for the two new faces together.", "The slab's two sides differ, so its energy and stress are their means, and any pair of numbers is in the order of the terminations.", "The slab is bare and stoichiometric. A learned potential (PET-OMat) chose its cut and starting positions, from which r²SCAN+rVV10 relaxed it, with its middle held. A reconstruction may have been missed.", "The values leave out spin–orbit coupling.", "The remaining notes are on the crystal's structure and ground state.", "The gap in r²SCAN+rVV10 is typically 20 to 30% too narrow, by our tests."], "caution": "Some of these results are doubtful; see the notes after them.", "structure": {"cell": {"a": 19.84, "b": 3.77, "c": 10.92, "beta": 116.94}, "sites": [["In", "4i", 0.164, 0, 0.4598], ["Sb", "4i", 0.1982, 0, 0.0963], ["Sb", "4i", 0.4464, 0, 0.2446], ["S", "4i", 0.0355, 0, 0.2483], ["S", "4i", 0.1844, 0, 0.855], ["S", "4i", 0.2921, 0, 0.6605], ["S", "4i", 0.4075, 0, 0.9952], ["F", "4i", 0.3712, 0, 0.4718]], "relaxed_in": "r²SCAN+rVV10", "starting_structure": "a calculated one from the Open Quantum Materials Database", "slab": {"atoms": 48, "thickness_A": 29.2, "surface_cell": {"a": 3.77, "b": 10.1, "gamma": 100.8}}}, "values": {"mean_surface_energy_J_per_m2": 0.33, "ionisation_energy_eV": [5.35, 5.94], "electron_affinity_eV": [3.9, 4.5], "ionisation_energy_hse06_eV": [5.57, 6.19], "electron_affinity_hse06_eV": [3.68, 4.3], "mean_tensile_surface_stress_averaged_over_directions_N_per_m": 0.2, "outer_atoms_move_out_from_slab_middle_A": [{"S": 0.26, "Sb": 0.06}, {"S": 0.06}]}, "ground_state": {"method": "r²SCAN+rVV10", "program": "dft", "energy_above_hull_meV_per_atom": 52, "magnetic_order": "none"}, "notes_on_the_results": {"notes": ["Relaxing moves F atoms by up to 2.1 Å, so the values are of a face that has rearranged, and may no longer end as it was cut.", "The surface stress isn't converged with thickness: a thinner slab gives 0.6 N/m."]}, "run_times": {"this_property": ["The learned potential PET-OMat, first guess at the structure, which DFT may not use (16 atoms): 12 s on 4 vCPUs (AMD EPYC).", "The learned potential PET-OMat, screening and relaxations of candidate slabs, 3 runs (at most 128 atoms): from 54 s (1 face) to 4.2 min (13 faces) on 16 vCPUs, summing to 6.5 min.", "r²SCAN+rVV10 relaxation in a fixed cell, 8 runs (cell with vacuum): from 22 s (32 atoms, 10 k-points, 8 steps) to 2.5 min (48 atoms, 10 k-points, 19 steps) on 16 vCPUs, summing to 7.9 min.", "r²SCAN+rVV10 single point, 13 runs (cell with vacuum): from 8 s (32 atoms, 8 k-points) to 35 s (32 atoms, 12 k-points) on 16 vCPUs, summing to 4.0 min.", "r²SCAN+rVV10 single point, 4 runs: from 18 s (16 atoms, 36 k-points) to 57 s (32 atoms, 4 k-points, cell with vacuum) on 4 vCPUs (Intel Xeon), summing to 2.1 min.", "r²SCAN+rVV10 single point with band energies, 4 runs (48 atoms, 12 k-points, cell with vacuum): from 32 s (bands at 21 k-points) to 2.0 min (bands at 24 k-points) on 16 vCPUs, summing to 4.0 min.", "r²SCAN+rVV10 single point with band energies, 2 runs (16 atoms, bands at 1 k-point): 11 s (24 k-points) and 22 s (48 k-points) on 4 vCPUs (Intel Xeon).", "HSE06 single point with band energies (16 atoms, 48 k-points, bands at 4 k-points): 59 s on 16 vCPUs (AMD EPYC).", "HSE06 single point, 4 runs (32 atoms, cell with vacuum): from 51 s (8 k-points) to 77 s (4 k-points) on 16 vCPUs, summing to 4.1 min.", "Together these used 7.5 vCPU-hours.", "These runs were for 4 cuts of its faces together."]}}